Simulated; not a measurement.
{"formula": "CoFe2O4", "space_group": "Imma", "property": "the elastic constants, and the bulk, shear and Young's moduli", "method": {"name": "small strains, starting from the crystal as relaxed in BLYP", "program": "our DFT code", "run_in": "BLYP", "as_run": ["Our DFT code strained the relaxed crystal, in BLYP."], "by_quantity": ["elastic constant C₁₁, elastic constant C₁₂, elastic constant C₁₃, elastic constant C₃₃, elastic constant C₄₄, elastic constant C₆₆: BLYP; in the model cell's axes, which needn't be the real crystal's"], "in_general": "The cell is strained slightly along each independent direction, its atoms are relaxed, and the elastic constants are read from the stresses, in the ground state's own method and magnetic order. The moduli are Hill's means for a dense polycrystal at 0 K. They say how a perfect crystal gives at first, and nothing of when it yields or breaks. Our DFT code, VASP or ABINIT gives the forces and stresses, and our own scripts fit the constants to them. Outside our DFT code they also relax the atoms, and they correct VASP's stress for its cutoff.", "caveats": ["The ground state's runs didn't search the filling of the open d or f shell, so a state of lower energy, perhaps with a gap, may have been missed.", "The real crystal is a cubic spinel that is mostly inverse, with Co and Fe mixed on the octahedral sites. This is an ordered model of the wholly inverse one, in Imma, whose a and b axes lie at 45° to the cube's."]}, "notes": ["Our DFT code strained the relaxed crystal, in BLYP."], "structure": {"cell": {"a": 5.891, "b": 6.023, "c": 8.334}, "sites": [["Co", "4a", 0, 0, 0], ["Fe", "4c", 0.25, 0.25, 0.25], ["Fe", "4e", 0, 0.25, 0.6295], ["O", "8h", 0, 0.0102, 0.2415], ["O", "8i", 0.2319, 0.25, 0.0044]], "relaxed_in": "BLYP", "starting_structure": "a guess, made by putting its elements into the structure of NiFe2O4 from the Materials Project"}, "values": {"bulk_modulus_in_GPa": 166, "shear_modulus_in_GPa": 58, "Young's_modulus_in_GPa": 157}, "notes_on_the_results": {"notes": ["Elastic constants in GPa (atoms relaxed under strains of about 2%, x along a and y in the plane of a and b, averaged over magnetic domains): C₁₁ = 251, C₁₂ = 110, C₁₃ = 126, C₂₂ = 257, C₂₃ = 143, C₃₃ = 230, C₄₄ = 68.3, C₅₅ = 67.4, C₆₆ = 43.5.", "A polycrystal, by Hill's mean: bulk modulus 166 GPa, shear modulus 58.4 GPa, Young's modulus 157 GPa, Poisson's ratio 0.34."]}, "run_times": {"this_calculation": ["Our DFT code, BLYP relaxation in a fixed cell for the elastic constants, 9 runs (14 atoms, 10×10×10 k-mesh, spin-polarised): from 92 s (3 steps) to 9.8 min (6 steps) on 16 vCPUs (AMD EPYC), summing to 42 min."]}}